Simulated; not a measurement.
{"formula": "Ag4As", "space_group": "I4/m", "property": "orbital make-up of the electronic states", "method": {"name": "r²SCAN, with Löwdin's projections of the states", "program": "our DFT code", "known_error": "In our tests on 61 crystals, our DFT code and VASP agreed within 0.05 eV on a centre and 1 point on a share nine times in ten, but another choice of orbitals often changes a share by 10 to 60% of itself, and typically moves a centre by 0.1 eV, or by 0.3 for an early metal's d and 0.7 for a metal's p."}, "notes": ["Our DFT code projects the states on free atoms' orbitals, made orthogonal by Löwdin's method, and our own script averages over energy, so counts and shares are approximate.", "A shell's centre is the mean energy of the middle 80% of its filled states, over all its element's atoms, and its marks are the means around their 10% and 90% points. Its count includes its share of the bonds, so a formally empty shell has one too.", "Energies are from the Fermi level, and states are counted down to −12 eV, or −17 for As 4s and As 4p. A shell may have gaps between its marks, so its centre is a mean and needn't be a level. Weight in a distant band can pull a mark far out, and the centre too.", "Densities of states are of both spins, and are converged to about 5%, except beside narrow peaks and in dips. Those at the Fermi level are averaged over about 0.1 eV, so beside a steep edge they take in its tail."], "caution": "Some of these results are doubtful; see the notes after them.", "values": {"filled_shells": {"Ag 4d": {"electrons_per_atom": 9.9, "centre_eV": -4.81, "lower_mark_eV": -6.1, "upper_mark_eV": -3.5}, "As 4s": {"electrons_per_atom": 1.9, "centre_eV": -10.86, "lower_mark_eV": -11.9, "upper_mark_eV": -3.2}, "As 4p": {"electrons_per_atom": 3.9, "centre_eV": -3.47, "lower_mark_eV": -6.5, "upper_mark_eV": -0.7}}, "states_at_the_fermi_level_per_eV_per_atom": 0.34, "mean_states_per_eV_per_atom_in_ranges_from_the_fermi_level": {"−1.5 to 0 eV": 0.31, "−0.3 to 0 eV": 0.3, "0 to 0.3 eV": 0.36, "0 to 1.5 eV": 0.25}, "shares_at_the_fermi_level_percent": {"As 4p": 40, "Ag 4d": 14, "As 4s": 3, "the rest": 43}, "states_at_the_fermi_level_per_eV_per_atom_of_its_element": {"Ag 4d": 0.059, "As 4s": 0.052, "As 4p": 0.68}}, "structure": {"cell": {"a": 6.547, "c": 4.124}, "sites": [["Ag", "8h", 0.197, 0.3973, 0], ["As", "2a", 0, 0, 0]], "relaxed_in": "r²SCAN", "starting_structure": "a calculated one from the Alexandria database"}, "ground_state": {"method": "r²SCAN", "program": "our DFT code", "energy_above_hull_meV_per_atom": 88, "magnetic_order": "none"}, "notes_on_the_results": {"notes": ["Within 1.5 eV of the Fermi level the density of states, per eV and atom and averaged over about 0.1 eV, is highest (0.42) at −0.90 eV. Within 1.5 eV of the Fermi level it is lowest (0.12) at +0.70 eV.", "The rest of the states lies in shells that aren't named, such as most elements' outer s, or in no orbital, as between the atoms. At the Fermi level it is so large that the named shells are a poor description. Most metals' empty p shells aren't projected on, so their neighbours' counts and shares take in part of that weight."]}, "run_times": {"this_property": ["Our DFT code, r²SCAN single point with density of states (5 atoms, 10×10×10 k-mesh, 19×19×19 k-mesh for the density of states): 19 s on 16 vCPUs (Intel Xeon)."]}}